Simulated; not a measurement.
{"material": "Fm-3m NiSi₂(111) on P6₃/mmc Zr(0001)", "family": "joints between two conductors", "design": {"substrate": "Zr", "film": "NiSi2", "fit": 1}, "method": "One abrupt interface between two stoichiometric slabs in vacuum, at 0 K, with the film strained to the substrate. Indices are on the axes of each space group's standard setting. Each crystal was relaxed beforehand in r²SCAN+rVV10 in VASP. The learned potential PET-MAD ranked its faces and endings, and with D3 chose the arrangement, and but for magnetic metals and some other magnets set the film's thinning and inner displacements and each slab's far face, which DFT holds as they are. r²SCAN+rVV10 in our DFT code (PAW, 480 eV, dipole correction) relaxed up to 6 Å on each side of the interface, and the same atoms of each slab alone, for up to three pairs of endings. The values are those of the pair with the highest work of separation less the cost of its two cuts, which is the potential's less what the bare slabs gain in DFT.", "check_against_measurements": {"summary": "The works were compared with published values for 30 pairs. The 6 pairs of solid elements, whose values rest on estimated surface energies, were 0.27 J/m² off (root mean square), but the 24 of a metal on a carbide, nitride or boride, mostly measured as liquid drops and then raised by 28% (the median by which the solid metals' calculated surface energies exceed their liquids' measured surface tensions), were 1.3 J/m² too high on average, and their differences hardly beat predicting none (1.15 against 1.26 J/m²). The work functions of 41 faces, nearly all of elements, were 0.31 eV off, and 0.11 eV too low on average. Works between other compounds, and the distance, are unchecked. About a fifth of the library was added after this comparison: most of its magnets, ordered alloys and semimetals, every crystal of over 24 atoms, and those with Pr, Nd or a noble gas.", "properties": {"work of separation": {"bar": "missed, with an error in a change of 1.18 J/m², against a bar of 0.45 and 1.44 for predicting no change", "least_change_taken_as_resolved": "1.45 J/m²"}, "contact potential": {"bar": "missed, with an error in a change of 0.41 eV, against a bar of 0.30 and 0.82 for predicting no change", "least_change_taken_as_resolved": "0.45 eV"}}}, "warnings": ["Nothing tests whether the two crystals would react, or whether this interface could be grown. Other faces, endings or oxygen contents can give very different values."], "substrate": {"formula": "Zr", "space_group": "P6_3/mmc", "lattice_lengths_A": [3.236, 3.236, 5.14], "face": "(0001)", "cells_in_the_ending": 1, "outer_planes_before_relaxing": "Zr, Zr at 2.6 Å", "bare_work_function_eV": 4.39}, "film": {"formula": "NiSi2", "space_group": "Fm-3m", "lattice_lengths_A": [5.375, 5.375, 5.375], "face": "(111)", "cells_in_the_ending": 1, "outer_planes_before_relaxing": "Si, Ni at 0.8 Å, Si at 1.6 Å", "note": "The lattice lengths are the unstrained crystal's, and the bare levels the strained film's.", "bare_work_function_eV": 4.55}, "fit": "3 cells of NiSi₂(111) on 4 of Zr(0001), with [11-2] along [11-20], in 36.3 Å² and 56 atoms; the film is strained by −1.7% and −1.7% in the plane and +1.4% along its normal", "values": {"work_of_separation_J_per_m2": 3.67, "shortest_distance_across_A": 2.57, "contact_potential_eV": 0.16}, "standard_errors": {}, "definitions": {"work_of_separation_J_per_m2": "The energy to part the interface into two relaxed slabs, with the film still strained.", "shortest_distance_across_A": "The shortest distance between an atom of the substrate and one of the film.", "contact_potential_eV": "The film's work function less the substrate's, on the bare faces that join."}, "search": ["the learned potential PET-MAD, with D3's dispersion, relaxed 32 placings, and has a work of separation of 3.98 J/m² for this one", "Zr ends, before relaxing and in one cell of its face, in Zr, Zr at 2.6 Å", "NiSi₂ ends, before relaxing and in one cell of its face, in Si, Ni at 0.8 Å, Si at 1.6 Å"], "other_endings": [], "bonding": "shortest distance across 2.57 Å (Si–Zr, the film's atom first); contacts within 1.17 times their covalent radii and 0.7 Å of both atoms' shortest: Si–Zr 16.5 per nm² at 2.57–2.85 Å, Ni–Zr 2.8 per nm² at 3.19 Å", "structure": {"cell_A": [[6.473, 0.0, 0.0], [-3.236, 5.605, 0.0], [0.0, 0.0, 38.4]], "symbols": "Zr Zr Zr Zr Zr Zr Zr Zr Zr Zr Zr Zr Zr Zr Zr Zr Zr Zr Zr Zr Si Ni Si Si Ni Si Si Ni Si Si Ni Si Si Ni Si Si Ni Si Si Ni Si Si Ni Si Si Ni Si Si Ni Si Si Ni Si Si Ni Si", "substrate_atoms": 20, "positions_from_the_learned_potential_A": [[1.61, 0.93, 7.65], [0.0, 1.87, 10.08], [1.62, 0.93, 12.68], [0.0, 1.87, 15.29], [1.75, 1.18, 17.82], [-0.01, 3.74, 7.65], [-1.62, 4.67, 10.08], [-0.0, 3.74, 12.68], [-1.66, 4.77, 15.24], [-0.27, 3.74, 17.81], [4.84, 0.93, 7.65], [3.24, 1.87, 10.08], [4.85, 0.93, 12.68], [3.34, 1.85, 15.24], [5.0, 0.69, 17.82], [3.22, 3.74, 7.65], [1.62, 4.67, 10.08], [3.24, 3.74, 12.68], [1.56, 4.58, 15.24], [3.25, 3.73, 17.77], [2.16, 5.6, 30.75], [0.01, 1.86, 29.97], [4.32, 1.86, 29.22], [0.01, 1.86, 27.67], [4.32, 1.86, 26.85], [2.17, 5.6, 26.07], [4.32, 1.87, 24.53], [5.38, 0.02, 23.74], [0.01, 1.86, 22.88], [5.37, 0.04, 21.39], [0.01, 1.86, 20.49], [4.22, 2.06, 19.83], [2.16, 1.87, 30.75], [3.24, 3.73, 29.97], [1.09, 3.73, 29.22], [3.24, 3.73, 27.67], [1.09, 3.73, 26.85], [2.17, 1.86, 26.07], [1.1, 3.73, 24.53], [2.15, 1.83, 23.74], [3.24, 3.73, 23.08], [2.14, 1.81, 21.39], [3.24, 3.73, 20.89], [1.31, 3.72, 19.82], [-1.07, 3.73, 30.75], [0.01, 5.6, 29.97], [-2.15, 5.6, 29.22], [0.01, 5.6, 27.67], [-2.15, 5.6, 26.85], [-1.07, 3.73, 26.07], [-2.16, 5.59, 24.53], [-1.04, 3.73, 23.74], [0.01, 5.6, 22.87], [-1.01, 3.73, 21.39], [0.01, 5.6, 20.47], [-2.27, 5.4, 19.82]], "relaxed_positions_A": [[1.61, 0.93, 7.65], [0.0, 1.87, 10.08], [1.62, 0.93, 12.68], [0.0, 1.86, 15.29], [1.73, 1.11, 17.78], [-0.01, 3.74, 7.65], [-1.62, 4.67, 10.08], [0.0, 3.74, 12.68], [-1.64, 4.75, 15.24], [-0.2, 3.74, 17.78], [4.84, 0.93, 7.65], [3.24, 1.87, 10.08], [4.85, 0.93, 12.68], [3.33, 1.85, 15.24], [4.95, 0.75, 17.78], [3.22, 3.74, 7.65], [1.62, 4.67, 10.08], [3.24, 3.74, 12.68], [1.57, 4.6, 15.24], [3.24, 3.74, 17.75], [2.16, 5.6, 30.81], [0.0, 1.86, 30.02], [4.32, 1.86, 29.27], [0.0, 1.86, 27.73], [4.32, 1.86, 26.9], [2.16, 5.6, 26.12], [4.31, 1.87, 24.59], [5.37, 0.03, 23.78], [0.0, 1.86, 22.89], [5.37, 0.04, 21.42], [0.0, 1.86, 20.51], [4.2, 2.07, 19.85], [2.16, 1.86, 30.81], [3.24, 3.73, 30.02], [1.08, 3.73, 29.27], [3.24, 3.73, 27.73], [1.08, 3.73, 26.9], [2.16, 1.86, 26.12], [1.1, 3.73, 24.59], [2.14, 1.82, 23.78], [3.24, 3.73, 23.12], [2.13, 1.81, 21.42], [3.24, 3.73, 20.94], [1.32, 3.73, 19.85], [-1.08, 3.73, 30.81], [0.0, 5.6, 30.02], [-2.16, 5.6, 29.27], [0.0, 5.6, 27.73], [-2.15, 5.6, 26.9], [-1.07, 3.73, 26.12], [-2.16, 5.59, 24.59], [-1.03, 3.73, 23.78], [0.0, 5.6, 22.88], [-1.02, 3.73, 21.42], [0.0, 5.6, 20.48], [-2.28, 5.4, 19.85]], "largest_force_eV_per_A": 0.01}, "run_times": ["structure search with the learned potential PET-MAD and D3 (56 atoms): 86 s on 16 vCPUs (AMD EPYC).", "r²SCAN+rVV10 relaxation of a slab in our DFT code, 3 runs (20 to 56 atoms): 47 to 105 s each on 16 vCPUs (AMD EPYC, Intel Xeon).", "r²SCAN+rVV10 single point of a slab in our DFT code, 3 runs (20 to 56 atoms): 21 to 89 s each on 16 vCPUs (AMD EPYC, Intel Xeon)."]}